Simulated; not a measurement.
{"title": "Diffusion of Cr through Nb, as an interstitial", "series": ["Cr in elemental metals, between the sites", "Guests in Nb, between the sites"], "method": "Plane-wave PAW DFT in our DFT code, in a neutral periodic cell of the ideal crystal, of fixed size, at 0 K, with no zero-point energy or spin–orbit coupling. The learned potential PET-OMat-S 1.0 proposed starting structures, and gives none of the values. r²SCAN relaxed them with quicker settings: a 2×2×2 k-mesh, a smearing of 0.2 eV, coarser grids, larger cores for a host's late metals, and plane waves that fade out around 390 eV. r²SCAN's energies are single points at those structures, on a 5×5×5 mesh (interpolated from a coarser one) with that cutoff at 510 eV and a search for lower electronic and magnetic states, and are extrapolated from a smearing of 0.1 eV to none. PBEsol, RPBE and optB86b-vdW gave single points on the coarse mesh, with spin only where r²SCAN has moments and with those structures stretched to each one's own lattice, and take r²SCAN's correction for the mesh.", "search": "The potential found 2 forms and tried 37 paths between them. r²SCAN then made 14 relaxations, screened the saddles that could matter by single points, and made 17 climbing-image elastic bands, from bent starts. No saddle's vibrations were calculated. The search lets the guest push out a host atom that stays near, but adds no other defect to the ideal crystal. This is diffusion through the perfect lattice, while in a real film grain boundaries are often much faster.", "definitions": "The migration barrier is the highest saddle of the lowest path found on which the guest can travel without end, over the defect's lowest form. The highest saddle over the guest's own element is the solution energy plus the barrier. The guest comes from body-centred cubic Cr, begun antiferromagnetic, whose atoms' moments, in μB, are 2.5 in r²SCAN, 0.0 in PBEsol, 1.4 in RPBE and 0.8 in optB86b-vdW. A relaxation volume is by how much the defect would swell a free crystal, and directions are on the conventional cell's three axes.", "known_errors": "Against measurements, the main method's activation energies, by the lower of both routes, were 24% off on average (0.28 eV, and at worst 56% too low, for Ni in Zr) for 5 fast diffusers in Ti and Zr. Differences between guests in one host were off by 0.26 eV, which is 26% of their mean size, and 6 of the 6 over 0.3 eV had the right sign. That misses our mark for the values. The barrier wasn't checked apart from the other terms. In tests, a final mesh 1.6 times as dense moved 9 barriers by 0.01 eV on average (0.4% of their size, and 0.03 eV at most), and 21 vacancies' formation energies by 0.03 eV on average (1.4% of their size, and 0.13 eV at most). Cells of twice the size moved 14 barriers by 0.09 eV on average (3.0% of their size, and 0.39 eV at most), and 12 vacancies' formation energies by 0.07 eV on average (2.3% of their size, and 0.29 eV at most). VASP in our DFT code's place moved 7 barriers by 0.01 eV on average (0.3% of their size, and 0.02 eV at most), and 4 vacancies' formation energies by 0.01 eV on average (0.3% of their size, and 0.02 eV at most). The search can miss a lower path or form. Of 53 routes that a test searched again, twice as hard and with other potentials, 4 ended with a saddle or a resting form over 0.1 eV lower, and 2 with one that much higher, by up to 23% of the barrier. ", "host": {"name": "Nb", "structure": "body-centred cubic", "space_group": "Im-3m (229)", "r²SCAN lattice constants, Å": [3.304, 3.304, 3.304], "r²SCAN bulk modulus, GPa": 175, "supercell": "108 sites, at least 14.02 Å from their images"}, "values": {"migration barrier, eV": {"r²SCAN": 0.13, "PBEsol": 0.12, "RPBE": 0.12, "optB86b-vdW": 0.12}, "solution energy, eV": {"r²SCAN": 3.18, "PBEsol": 3.18, "RPBE": 2.99, "optB86b-vdW": 3.09}, "highest saddle over the guest's own element, eV": {"r²SCAN": 3.31, "PBEsol": 3.29, "RPBE": 3.12, "optB86b-vdW": 3.21}, "highest saddle over the guest on a host's site, eV": {"r²SCAN": 2.8, "PBEsol": 2.7, "RPBE": 2.62, "optB86b-vdW": 2.63}, "directions": "That barrier is for travel in all three dimensions.", "agreement": "r²SCAN, PBEsol, RPBE and optB86b-vdW put the migration barrier from 0.12 to 0.13 eV, a spread of 8% of r²SCAN's value."}, "rates": {"about": "Each is log₁₀ of a rate in s⁻¹, as ν exp(−E/kT) with that functional's energy. ν is 3.2 THz, the frequency in a sine-shaped well of the limiting hop's r²SCAN height, length and mass. That leaves out the entropy and the number of equivalent hops, which can add two or more decades, and an error of 0.1 eV is 0.75 decades at 400 °C. Where the barrier is under a few kT, this law doesn't hold.", "one interstitial's passages over the highest saddle": {"100 °C": {"r²SCAN": 10.8, "PBEsol": 10.9, "RPBE": 10.8, "optB86b-vdW": 10.9}, "400 °C": {"r²SCAN": 11.6, "PBEsol": 11.6, "RPBE": 11.6, "optB86b-vdW": 11.6}, "800 °C": {"r²SCAN": 11.9, "PBEsol": 11.9, "RPBE": 11.9, "optB86b-vdW": 12.0}}}, "the lowest form, in r²SCAN": {"form": "The guest lies off the sites, 1.47 Å from the nearest. Empty or shared sites: Nb (1.5 Å from the guest), Nb (1.5 Å from the guest). An atom of Nb lies off the sites, 2.21 Å from the guest. An atom of Nb lies off the sites, 2.21 Å from the guest.", "guest's nearest atoms' distances, Å": {"Nb": [2.21, 2.21, 2.55, 2.56, 2.74, 2.76]}, "guest's Bader charge, e": -0.71, "guest's Bader volume, Å³": 14.8, "guest's moment, μB": 0.0, "relaxation volume, Å³": 18.5, "atoms around the guest (x y z from it, Å)": "Nb 1.60 -0.89 -1.23; Nb -0.87 1.59 1.26; Nb -2.36 -0.57 -0.79; Nb -0.55 -2.37 0.81; Nb -0.55 1.06 -2.47; Nb 1.07 -0.56 2.48; Nb 1.07 2.68 -0.80; Nb 2.69 1.06 0.82; Nb -0.56 -2.21 -2.44; Nb -2.20 -0.58 2.46"}, "the highest saddle, in r²SCAN": {"on a hop in which": "the guest moves 1.15 Å", "guest's nearest atoms' distances, Å": {"Nb": [2.14, 2.33, 2.43, 2.53, 2.76]}, "guest's Bader charge, e": -0.65, "guest's Bader volume, Å³": 14.7, "guest's moment, μB": 0.0, "relaxation volume, Å³": 18.5, "atoms around the guest (x y z from it, Å)": "Nb -0.19 -1.10 -1.83; Nb 1.76 1.27 0.85; Nb -1.95 1.20 0.81; Nb -0.11 -0.58 2.46; Nb 1.49 -2.25 0.58; Nb -1.72 -2.23 0.59; Nb -0.12 2.72 -0.99; Nb 1.52 1.03 -2.67; Nb 3.10 -0.62 -1.02; Nb -1.79 1.04 -2.68"}, "path": {"about": "Energies here are r²SCAN's with the quicker settings, over form A, which is the lowest with the final ones. These hops can be repeated without end, and each round advances the guest by 0.95 Å along [1 1 1] on average.", "forms": {"A": {"energy, eV": 0.0, "form": "The guest lies off the sites, 1.47 Å from the nearest. Empty or shared sites: Nb (1.5 Å from the guest), Nb (1.5 Å from the guest). An atom of Nb lies off the sites, 2.21 Å from the guest. An atom of Nb lies off the sites, 2.21 Å from the guest."}}, "hops": [{"from": "A", "to": "A", "in which": "the guest moves 1.15 Å", "top, eV": 0.15}]}, "run_times": ["r²SCAN relaxation of the perfect supercell, in our DFT code (108 atoms): 98 s on 16 vCPUs (AMD EPYC).", "r²SCAN single points at the full cutoff, on the fine mesh with a search for lower electronic states, and on the coarse mesh, in our DFT code (108 atoms): 1,275 s on 16 vCPUs (AMD EPYC).", "single points in PBEsol, RPBE, optB86b-vdW, in our DFT code (108 atoms): 316 s on 8 vCPUs (AMD EPYC).", "relaxations of a reference crystal or molecule in each functional, in our DFT code, 4 runs (1 to 2 atoms): 7 to 24 s each on 8 vCPUs (AMD EPYC).", "a search for forms and paths with the learned potential PET-OMat-S 1.0, which only proposes structures (109 atoms): 492 s on 8 vCPUs (AMD EPYC).", "a stretch of the search for the lowest path, which is many r²SCAN relaxations and elastic bands, in our DFT code (109 atoms): 1,464 s on one H100.", "r²SCAN single points at the full cutoff, on the fine mesh with a search for lower electronic states, and on the coarse mesh, in our DFT code, 2 runs (109 atoms): 41 to 48 s each on one H100.", "single points in PBEsol, RPBE, optB86b-vdW, in our DFT code (109 atoms): 18 s on one H100."]}